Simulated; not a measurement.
{"formula": "Zr2NiPdAg2In2", "space_group": "P-4m2", "property": "electric field gradients and quadrupole couplings", "method": {"name": "r²SCAN", "program": "our DFT code", "known_error": "In our tests on 74 crystals, 83 quadrupole couplings of various elements lay typically 10% from the measured ones, and within 25% four times in five, though small ones can be far off."}, "notes": ["The gradients are for atoms at rest. Vzz is the tensor's principal value of largest size. A coupling is the size of eQVzz/h, for the isotope's tabulated quadrupole moment Q (Stone, IAEA, INDC(NDS)-0833, 2021). A site's number counts its element's sites in the structure's order.", "Spin–orbit coupling is left out, which can move the gradients at and beside In. In our tests it moved some heavy elements' by next to nothing, and Bi's in Bi₂Se₃ by over half.", "The gradient at Pd is what is left of large parts that cancel. In our repeats of gradients over 0.3 × 10²¹ V/m² that passed our other checks, our DFT code's and VASP's sizes differed by over a quarter at 3 of 36 sites of Pd and 12 of 55 of Pt.", "The gradient at Ni is less sure than the known error says. In our repeats of gradients over 0.3 × 10²¹ V/m² that passed our other checks, our DFT code's and VASP's sizes differed by over a quarter at 17 of 48 sites of Ni and 12 of 44 of Ir, against 4% of all others."], "values": {"sites": {"Zr": {"Vzz_1e21_V_per_m2": -0.74, "asymmetry": 0.36, "isotope": "91Zr", "quadrupole_coupling_size_MHz": 3.17, "highest_NQR_line_MHz": 0.928}, "Ni": {"Vzz_1e21_V_per_m2": 0.08, "asymmetry": 0.0, "isotope": "61Ni", "quadrupole_coupling_size_MHz": 0.296, "highest_NQR_line_MHz": 0.148}, "Pd": {"Vzz_1e21_V_per_m2": -0.13, "asymmetry": 0.0, "isotope": "105Pd", "quadrupole_coupling_size_MHz": 2.15, "highest_NQR_line_MHz": 0.644}, "Ag1": {"Vzz_1e21_V_per_m2": 0.74, "asymmetry": 0.0}, "Ag2": {"Vzz_1e21_V_per_m2": -0.09, "asymmetry": 0.0}, "In": {"Vzz_1e21_V_per_m2": 1.04, "asymmetry": 0.19, "Vzz_axis": "along c", "isotope": "115In", "quadrupole_coupling_size_MHz": 19.5, "highest_NQR_line_MHz": 3.23}}}, "structure": {"cell": {"a": 4.636, "c": 6.669}, "sites": [["Zr", "2g", 0, 0.5, 0.241], ["Ni", "1a", 0, 0, 0], ["Pd", "1c", 0.5, 0.5, 0.5], ["Ag", "1b", 0.5, 0.5, 0], ["Ag", "1d", 0, 0, 0.5], ["In", "2g", 0, 0.5, 0.7552]], "relaxed_in": "r²SCAN", "starting_structure": "a calculated one from the Open Quantum Materials Database"}, "ground_state": {"method": "r²SCAN", "program": "our DFT code", "energy_above_hull_meV_per_atom": 77, "magnetic_order": "none"}, "notes_on_the_results": {"notes": ["By Löwdin's projections, In's p orbital along the axis of Vzz holds 0.93 electrons, and the two across it 0.94 each on average. These counts move charge from anions to cations, so they compare only between sites with like neighbours, and to about 0.03 electron. In our tests an imbalance of under 0.2 electron followed the gradient poorly.", "At Zr, Ni, Pd, Ag1 and Ag2, a coarser mesh of k-points may change the gradient by up to a quarter, or by 0.04 × 10²¹ V/m² where it is small."]}, "run_times": {"this_property": ["Our DFT code, r²SCAN single point with electric field gradients (8 atoms, 2,700 k-points): 32 s on 16 vCPUs (AMD EPYC).", "Our DFT code, r²SCAN single point with electric field gradients (8 atoms, 1,280 k-points): 68 s on 4 vCPUs (AMD EPYC).", "Our DFT code, r²SCAN single point (8 atoms, 640 k-points): 57 s on 4 vCPUs (AMD EPYC).", "Together these used 17 vCPU-minutes."]}}